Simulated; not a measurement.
{"formula": "La2In5Ge", "space_group": "Pbam", "property": "optical response and colour of a metal", "method": {"name": "r²SCAN", "program": "dft", "known_error": "In our tests on 21 metals, its reflectance near 633 nm missed the measured one by 4 percentage points in the median, but by 19 to 28 in copper, TiN and AuAl₂, and in an earlier test by 38 in VN."}, "notes": ["The spectrum is that of independent particles, without local fields or spin–orbit coupling. The free electrons' damping isn't calculated, but taken as 0.1 eV. The transitions between bands are smeared by 0.1 eV, and their lifetimes, which would smooth peaks and dips, are left out.", "A reflectance is a flat surface's at normal incidence, and the colour is that of its mirror reflection in daylight. They and ε are means over polarisations. The film is free-standing and has that mean ε, and the sunlight is AM1.5G. The sphere is far smaller than the wavelength, and a value for a range is a mean over photon energy.", "r²SCAN misplaces the f levels of La, so the transitions from or to them are unreliable.", "The lowest plasmon is taken as the first energy at which ε₁ rises through zero with an ε₂ under 2, or under 5 if that zero is sharp. The strongest peak of energy loss can lie far higher. Over 8 eV ε₁ often grazes zero, so the plasmon can be many eV wide, and another zero could have counted. Its energy hasn't been tested against measurement."], "values": {"unscreened_plasma_energy_of_free_electrons_eV": 4.58, "least_unscreened_plasma_energy_over_polarisations_eV": 4.52, "polarisation_of_plasmon_and_onset": "none, as they are those of the mean ε", "lowest_plasmon_eV": 12.3, "interband_onset_eV": null, "reflectance_percent": {"450 nm": 67, "550 nm": 71, "633 nm": 73, "650 nm": 73}, "permittivity_at_633_nm": {"ε1": -17, "ε2": 21}, "interband_ε2": {"0.5 eV": 115, "0.75 eV": 52, "1 eV": 40, "1.25 eV": 38, "1.5 eV": 33, "2 eV": 20, "3 eV": 8.2, "5 eV": 7.1}, "plasmonic_quality_−ε1/ε2_at_633_nm": 0.83, "colour_CIELAB": {"L*": 88, "a*": -1, "b*": 3, "C*": 3}, "sunlight_absorbed_by_an_opaque_piece_percent": 27, "daylight_through_a_10_nm_film_percent": 22, "width_of_hyperbolic_range_eV": 0.0, "absorption_of_a_small_sphere_in_water_um2_per_um3": {"400 to 700 nm": 16, "700 to 1350 nm": 3.3}, "mean_interband_ε2_from_800_to_2500_nm": 48}, "structure": {"cell": {"a": 6.742, "b": 13.458, "c": 4.627}, "sites": [["La", "4g", 0.2188, 0.384, 0], ["In", "2b", 0, 0, 0.5], ["In", "4g", 0.2207, 0.1312, 0], ["In", "4h", 0.0309, 0.7477, 0.5], ["Ge", "2d", 0, 0.5, 0.5]], "relaxed_in": "r²SCAN", "starting_structure": "a guess, made by putting other elements into a known structure and scaling its cell"}, "ground_state": {"method": "r²SCAN", "program": "dft", "energy_above_hull_meV_per_atom": 29, "magnetic_order": "none"}, "notes_on_the_results": {"notes": ["The free electrons' plasma energy is 4.58 eV (4.6 along a, 4.6 along b and 4.5 along c). With the transitions between bands, the lowest plasmon lies at 12.30 eV, where the mean ε₁ rises through zero and ε₂, with the free electrons' part, is 0.28.", "The mean ε₂ of the transitions between bands is already over 1 at 0.3 eV, the lowest energy that is looked at, so no onset is given. A clear window, in which it stays under 1 just above the plasmon, is looked for only where the plasmon lies under 5 eV.", "The absorption of a small sphere of it in water has no strong, clear peak between 0.5 and 5 eV, but rises to 74 μm² per μm³ by 5 eV. The sphere's plasmon needs ε₁ near −3.5 and a small ε₂."]}, "run_times": {"this_property": ["r²SCAN single point with independent-particle optics (16 atoms, 140 k-points, 70-point k-mesh for the optics, 267 bands, k·p interpolation between the k-points): 8.4 min on 4 vCPUs (Intel Xeon)."]}}